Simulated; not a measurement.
{"formula": "GaGeS", "space_group": "R-3m", "property": "lattice thermal conductivity", "of": {"temperature_K": 300}, "method": {"name": "the phonons' Boltzmann equation with three-phonon, four-phonon and isotope scattering, and wave-like tunnelling between branches, on forces from r²SCAN+rVV10", "program": "The DFT code, phono3py 4.13 and FourPhonon 1.3, with our own scripts for the force constants", "known_error": "In our test of r²SCAN+rVV10 near 300 K on 14 crystals of layers or chains, and none of molecules, it was typically a factor of 1.4 from the measured value, and mostly too high."}, "notes": ["The conductivity is a mean over directions, for the perfect lattice as it is at 0 K, whether or not that survives to this temperature.", "The force constants were fitted to the forces in 124 randomly displaced supercells, with Born charges found by perturbation theory with r²SCAN.", "Across weak bonds the value is the least sure: in three layered crystals, other random supercells moved it by 11 to 24%, and the ratio of the best direction to the worst by up to 37%.", "The strongest bonds set the cubic forces' share, which says little of a loosely held atom.", "The carriers' medians are weighted by the heat that each mode carries, and that of the free path needn't be the product of the other two. These medians follow whichever modes still carry the heat, so more scattering can raise them.", "The carriers' speed along a direction is only its part that way, and the figures that name no direction are of the mean.", "Branches are counted from the lowest at each wavevector.", "The phonons' mesh has 2,025 wavevectors, and a listed mode's share of the heat is that of all its equivalent wavevectors together. The modes nearest Γ also stand for the longer waves that the mesh misses, so their shares, and those of the lowest frequencies, depend on the mesh.", "The grains' walls are taken to scatter every phonon. The values by axis within one grain include tunnelling.", "The crystal is taken as perfectly ordered, and any mixing of its elements on one kind of site, as in a solid solution, would usually lower the conductivity, and greatly if their masses differ widely.", "Wavevectors q are in the reciprocal axes of the conventional cell."], "caution": "Some of these results are doubtful; see the notes after them.", "structure": {"cell": {"a": 3.765, "c": 32.453}, "sites": [["Ga", "6c", 0, 0, 0.2447], ["Ge", "6c", 0, 0, 0.3192], ["S", "6c", 0, 0, 0.1185]], "relaxed_in": "r²SCAN+rVV10", "starting_structure": "a calculated one from the Alexandria database"}, "values": {"conductivity_W_per_m_K": 16, "conductivity_by_axis_W_per_m_K": {"a": 22, "b": 22, "c": 2.8}, "isotopically_pure_conductivity_W_per_m_K": 17, "conductivity_in_100_nm_grains_W_per_m_K": 8.4, "conductivity_by_axis_within_one_100_nm_grain_W_per_m_K": {"a": 12, "b": 12, "c": 0.89}, "frequency_below_which_heat_is_carried_in_100_nm_grains_cm-1": {"50%": 81, "90%": 137}, "percent_of_heat_by_the_lowest_three_branches_in_100_nm_grains": 49, "lattice_thermal_diffusivity_mm2_per_s": 9.2, "isochoric_heat_capacity_MJ_per_m3_K": 1.7, "heat_carriers": {"median_free_path_nm": 66, "median_speed_km_per_s": 2.3, "median_lifetime_ps": 29, "percent_of_heat_capacity_that_carries_half_the_heat": 3.2}, "heat_carriers_along_the_best_direction": {"median_speed_km_per_s": 1.9, "median_lifetime_ps": 28, "percent_of_heat_capacity_that_carries_half_the_heat": 2.3}, "heat_carriers_along_the_worst_direction": {"median_speed_km_per_s": 1.7, "median_lifetime_ps": 150, "percent_of_heat_capacity_that_carries_half_the_heat": 0.05}, "frequency_below_which_heat_is_carried_cm-1": {"50%": 67, "90%": 119}, "percent_of_heat_by_frequency_cm-1": {"0 to 20": 5, "20 to 40": 25, "40 to 60": 11, "60 to 80": 22, "80 to 100": 16, "100 to 120": 11, "120 to 140": 4, "140 to 160": 2, "over 160": 4}, "percent_of_heat_by_branch": {"1": 21, "2": 21, "3": 20, "4": 8, "5": 9, "6": 7, "7 to 18": 14}, "modes_that_carry_the_most_heat": [{"branch": 3, "at": "q = (1/15, 0, 0)", "equivalent_wavevectors": 6, "frequency_cm-1": 35, "speed_km_per_s": 4.9, "lifetime_ps": 81, "percent_of_heat": 2.7}, {"branch": 3, "at": "q = (1/15, 0, 1/3)", "equivalent_wavevectors": 6, "frequency_cm-1": 36, "speed_km_per_s": 4.8, "lifetime_ps": 78, "percent_of_heat": 2.0}, {"branch": 3, "at": "q = (0, 1/15, 1/3)", "equivalent_wavevectors": 6, "frequency_cm-1": 36, "speed_km_per_s": 4.8, "lifetime_ps": 62, "percent_of_heat": 1.6}, {"branch": 2, "at": "q = (1/15, 0, 0)", "equivalent_wavevectors": 6, "frequency_cm-1": 20, "speed_km_per_s": 2.9, "lifetime_ps": 140, "percent_of_heat": 1.5}, {"branch": 3, "at": "q = (0, 0, 1/3)", "equivalent_wavevectors": 2, "frequency_cm-1": 11, "speed_km_per_s": 3.1, "lifetime_ps": 700, "percent_of_heat": 1.3}, {"branch": 2, "at": "q = (0, 1/15, 1/3)", "equivalent_wavevectors": 6, "frequency_cm-1": 21, "speed_km_per_s": 2.8, "lifetime_ps": 150, "percent_of_heat": 1.3}, {"branch": 2, "at": "q = (1/15, 0, 1/3)", "equivalent_wavevectors": 6, "frequency_cm-1": 22, "speed_km_per_s": 2.8, "lifetime_ps": 140, "percent_of_heat": 1.2}, {"branch": 1, "at": "q = (1/15, 0, 0)", "equivalent_wavevectors": 6, "frequency_cm-1": 13, "speed_km_per_s": 2.4, "lifetime_ps": 140, "percent_of_heat": 1.1}], "heat_capacity_weighted_anharmonic_linewidth_percent_of_frequency": 0.62, "cubic_forces_at_classical_thermal_displacements_percent_of_harmonic": 16, "four_phonon_percent_of_heat_carrying_phonons_scattering": 10, "tunnelling_percent_of_conductivity": 0}, "ground_state": {"method": "r²SCAN+rVV10", "program": "dft", "energy_above_hull_meV_per_atom": 50, "magnetic_order": "none"}, "notes_on_the_results": {"notes": ["The conductivity would be 13% higher without four-phonon scattering, and 6% lower in the relaxation-time approximation.", "Our own correction for the longest sound waves, which phono3py's mesh samples poorly, gives 6% of the conductivity.", "By the fitted force constants, the lowest optical mode at Γ is 59 cm⁻¹, moving the atoms mostly perpendicular to c, with 72% of its kinetic energy on Ga and 28% on S; and the lowest mode of the waves that double the cell, at q = (0, 0, 3/2), is 19 cm⁻¹, moving the atoms mostly perpendicular to c, with 48% of its kinetic energy on Ge, 36% on Ga and 16% on S. Under 40 cm⁻¹ the fit can be off by tens of cm⁻¹, and can hide a weak instability. A mode can be low because its atoms are heavy, so these shares needn't show which atom is held most loosely.", "A separate calculation of its harmonic spectrum, by frozen waves, found no imaginary mode at its own wavevectors.", "The remaining notes are on the crystal's structure and ground state.", "In r²SCAN+rVV10, a gap as narrow as this crystal's is often half the real one, or less."]}, "run_times": {"this_property": ["Drawing of randomly displaced supercells: 1 s on 4 vCPUs (AMD EPYC).", "r²SCAN+rVV10 single point, 98 runs: from 5 s (24 atoms, 20 k-points) to 15 s (30 atoms, 20 k-points) on 16 vCPUs (AMD EPYC), summing to 14 min.", "r²SCAN+rVV10 single point, 30 runs (18 atoms): from 9 s to 17 s (both of those: 20 k-points) on 4 vCPUs (AMD EPYC), summing to 6.5 min.", "r²SCAN DFPT permittivity and Born charges with their ground state (6 atoms, 432 k-points, further k-points of its own for the field's response): 31 s on 16 vCPUs (AMD EPYC).", "phono3py and FourPhonon, phonon Boltzmann transport with three-phonon scattering and randomly sampled four-phonon processes, after a fit of force constants to given forces (6 atoms, 2,025 three-phonon q-points): 3.0 min on 16 vCPUs (AMD EPYC).", "Together these used 5.1 vCPU-hours."]}}